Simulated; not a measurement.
{"formula": "KScSiSe4", "space_group": "P2_1/m", "property": "effective masses", "method": {"name": "r²SCAN+rVV10 without spin–orbit coupling or phonons, as the bare bands' conductivity masses, averaged over each edge's carriers at 300 K", "program": "The DFT code and BoltzTraP2 26.3.1", "known_error": "In our tests against HSE06 with spin–orbit coupling, r²SCAN's mean masses were 8% off for the electrons of 12 semiconductors and 13% off for the holes of nine, which were mostly too light."}, "notes": ["A carrier's mass is the harmonic mean over directions.", "The distance to the next band is the least at one k-point, among the states within 0.1 eV of the edge.", "Coordinates of k are in the reciprocal axes of the conventional cell.", "The remaining notes are on the crystal's structure and ground state.", "The gap in r²SCAN+rVV10 is typically 20 to 30% too narrow, by our tests."], "structure": {"cell": {"a": 6.406, "b": 6.86, "c": 8.772, "beta": 108.33}, "sites": [["K", "2e", 0.2374, 0.25, 0.054], ["Sc", "2e", 0.2243, 0.25, 0.5513], ["Si", "2e", 0.7717, 0.25, 0.6658], ["Se", "2e", 0.5439, 0.25, 0.4138], ["Se", "2e", 0.5721, 0.25, 0.8339], ["Se", "4f", 0.0129, 0.5039, 0.7051]], "relaxed_in": "r²SCAN+rVV10", "starting_structure": "a calculated one from the Alexandria database"}, "values": {"electron_mass_mₑ": 1.3, "electron_masses_by_direction_mₑ": {"along b": 0.66, "at 8° from a": 1.3, "at 8° from the normal to the ab plane": 12}, "electron_density_of_states_mass_mₑ": 1.9, "effective_density_of_conduction_states_at_300_K_per_cm3": 6.4e+19, "conduction_bottom_at": "zone-boundary point k = (0.5, 0, −0.5)", "distance_to_the_next_conduction_band_eV": 0.22, "hole_mass_mₑ": 0.95, "hole_masses_by_direction_mₑ": {"along b": 0.35, "at 16° from the normal to the ab plane": 6.5, "at 16° from a": 8.3}, "hole_density_of_states_mass_mₑ": 2.5, "effective_density_of_valence_states_at_300_K_per_cm3": 1e+20, "valence_top_at": "Γ", "distance_to_the_next_valence_band_eV": 0.33}, "ground_state": {"method": "r²SCAN+rVV10", "program": "dft", "energy_above_hull_meV_per_atom": 31, "magnetic_order": "none"}, "run_times": {"this_property": ["r²SCAN+rVV10 single point with band energies, 6 runs (14 atoms, 24 k-points): from 13 s (bands at 48 k-points) to 45 s (bands at 320 k-points) on 16 vCPUs (Intel Xeon), summing to 3.2 min.", "BoltzTraP2, band interpolation and Boltzmann transport (14 atoms, 5 bands, 776 irreducible k-points): 25 s on 4 vCPUs (AMD EPYC).", "Together these used 53 vCPU-minutes."]}}